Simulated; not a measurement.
{"formula": "ZnMn2O4", "space_group": "Fddd", "property": "effective masses", "method": {"name": "r²SCAN+U without spin–orbit coupling or phonons, as the bare bands' conductivity masses, averaged over each edge's carriers at 300 K", "program": "The DFT code and BoltzTraP2 26.3.1", "known_error": "We have no test on magnets, whose masses depend strongly on the functional and the U."}, "notes": ["A carrier's mass is the harmonic mean over directions.", "The distance to the next band is the least at one k-point, among the states within 0.1 eV of the edge.", "The moments are held in their order, which a real crystal may have lost at 300 K. Another order, even of nearly the same energy, can halve or double a heavy mass.", "These masses can depend strongly on the U, and with the same U two codes differed by a quarter in one of our tests. Real carriers in such a crystal may hop as small polarons, which are left out.", "Coordinates of k are in the reciprocal axes of the conventional cell.", "The remaining notes are on the crystal's structure and ground state.", "In our tests on oxides, the gap in r²SCAN with a U missed measured ones by 0.5 eV on average, and was about as often too wide as too narrow.", "r²SCAN+U can choose the wrong magnetic order, or give one to a crystal that really has none.", "With a U, an order of the d orbitals can distort a crystal far more than it really does."], "caution": "Some of these results are doubtful; see the notes after them.", "values": {"electron_mass_mₑ": 1.2, "electron_masses_by_direction_mₑ": {"along b": 0.8, "along a": 1.2, "along c": 3.2}, "electron_density_of_states_mass_mₑ": 2.1, "effective_density_of_conduction_states_at_300_K_per_cm3": 7.4e+19, "conduction_bottom_at": "near k = (0, 0.95, 0.55)", "distance_to_the_next_conduction_band_of_its_spin_eV": 0.08, "hole_mass_mₑ": 2.2, "hole_masses_by_direction_mₑ": {"along c": 1.1, "along b": 2.9, "along a": 9.8}, "hole_density_of_states_mass_mₑ": 5.1, "effective_density_of_valence_states_at_300_K_per_cm3": 2.9e+20, "valence_top_at": "near k = (0, 0.57, 0.4)", "distance_to_the_next_valence_band_of_its_spin_eV": 0.12}, "structure": {"origin_choice": 2, "cell": {"a": 8.056, "b": 8.125, "c": 9.265}, "sites": [["Zn", "8a", 0.125, 0.125, 0.125], ["Mn", "16d", 0.5, 0.5, 0.5], ["O", "32h", 0.0115, 0.0123, 0.7454]], "relaxed_in": "r²SCAN+U (U = 1.7 eV on Mn)", "starting_structure": "a calculated one from the Materials Project"}, "ground_state": {"method": "r²SCAN+U", "program": "dft", "energy_above_hull_meV_per_atom": 0, "magnetic_order": "antiferromagnetic"}, "notes_on_the_results": {"notes": ["HSE06 puts the conduction bottom near k = (0.99, 0, 0.29), so the electrons' masses may differ from these.", "HSE06 puts the valence top near k = (0.04, 0.66, 0.43), so the holes' masses may differ from these.", "The gap of these bands, 1.48 eV, is well under HSE06's, 2.93, but HSE06 can overstate the gaps of such compounds, so either may be the nearer.", "The remaining notes are on the crystal's structure and ground state.", "The crystal's structure is within 0.1 Å of space group I4_1/amd.", "The crystal's relaxation began in space group Fd-3m with 14 atoms in the primitive cell, and didn't keep that symmetry."]}, "run_times": {"this_property": ["r²SCAN+U single point with band energies, 6 runs (14 atoms, 245 k-points, spin-polarised): from 17 s (bands at 2 k-points) to 57 s (bands at 320 k-points) on 16 vCPUs, summing to 3.1 min.", "BoltzTraP2, band interpolation and Boltzmann transport (14 atoms, 8 bands, 609 irreducible k-points): 9 s on 4 vCPUs (AMD EPYC).", "Together these used 50 vCPU-minutes."]}}